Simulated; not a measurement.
{"material": "amorphous Ge₁₇As₈Se₇₅", "nominal_atomic_percent": {"As": 8.0, "Ge": 17.0, "Se": 75.0}, "how_its_cells_were_made": "A learned potential (a NEP) cooled 6 melts of about 100 atoms (starting temperature 1200 K) at 0.7 K/ps, under 0.3 GPa, and another, PET-MAD, annealed them. VASP, in r²SCAN+rVV10 without spin, then relaxed each glass's atoms and volume at 0 K. The melts were cooled under a load, which was chosen to bring six trial glasses near their measured densities. So fast a quench leaves more disorder than a real glass has, and the composition may really crystallise or unmix.", "cell": "Number 4 of 6. One cell's values scatter about the glass's.", "atoms_in_the_cell": {"As": 8, "Ge": 17, "Se": 75}, "structure": {"method": "A learned potential's quench, last relaxed in r²SCAN+rVV10 by our DFT code.", "cubic_cell_side_angstrom": 14.568, "positions_angstrom": {"As": [[10.45, 10.44, 9.13], [4.4, 6.2, 4.16], [4.7, 8.07, 9.07], [0.69, 2.12, 9.01], [11.55, 3.94, 3.74], [5.19, 3.02, 6.06], [14.13, 13.85, 2.7], [1.88, 12.09, 6.08]], "Ge": [[13.21, 6.02, 11.12], [2.07, 1.12, 5.77], [2.96, 13.37, 12.18], [3.29, 6.81, 1.18], [12.5, 8.71, 4.28], [8.77, 13.7, 7.62], [0.18, 11.48, 10.65], [6.09, 13.07, 1.74], [9.31, 7.18, 2.77], [7.12, 9.87, 1.97], [7.77, 0.36, 4.31], [3.59, 11.46, 9.06], [13.84, 9.0, 13.11], [10.82, 0.51, 2.41], [13.43, 10.42, 1.89], [10.65, 5.43, 0.75], [8.78, 2.76, 6.82]], "Se": [[3.44, 13.67, 9.89], [0.42, 7.13, 9.91], [10.16, 8.16, 11.15], [9.4, 1.55, 0.81], [1.65, 9.14, 13.44], [0.09, 0.78, 7.07], [10.19, 4.4, 13.22], [0.91, 12.26, 12.79], [2.39, 13.76, 4.4], [10.16, 1.05, 7.74], [0.92, 4.14, 7.72], [13.6, 13.4, 9.81], [12.56, 13.6, 11.97], [13.31, 4.66, 5.2], [5.01, 5.62, 11.71], [7.74, 12.66, 0.04], [9.47, 13.49, 3.57], [13.12, 9.79, 10.98], [6.22, 11.48, 3.46], [5.28, 5.5, 0.87], [2.9, 1.03, 13.03], [3.87, 9.05, 1.75], [13.75, 3.74, 11.72], [6.01, 8.19, 6.96], [0.44, 1.04, 1.29], [14.05, 8.22, 2.54], [1.95, 2.9, 4.18], [5.92, 1.96, 11.12], [9.24, 12.01, 10.85], [2.21, 6.85, 13.63], [0.63, 7.27, 6.02], [12.68, 4.66, 1.73], [10.41, 14.13, 11.47], [12.17, 4.12, 7.24], [11.0, 2.29, 13.77], [7.37, 8.2, 3.59], [5.33, 4.34, 2.92], [8.6, 9.06, 8.87], [4.59, 12.01, 13.18], [11.15, 6.4, 9.96], [13.08, 6.78, 13.38], [13.01, 2.41, 9.94], [6.39, 6.83, 10.27], [9.92, 4.81, 7.14], [10.36, 7.81, 0.75], [1.94, 5.44, 9.4], [11.82, 10.88, 3.57], [9.01, 10.91, 0.97], [10.74, 7.19, 4.68], [12.28, 13.73, 1.1], [2.55, 8.67, 6.04], [6.83, 13.98, 6.27], [10.26, 11.94, 7.16], [4.17, 11.81, 6.81], [1.91, 10.29, 4.45], [7.31, 10.11, 7.05], [0.74, 11.88, 1.88], [12.5, 10.56, 14.29], [4.11, 5.19, 6.32], [3.8, 1.54, 7.36], [12.21, 1.62, 3.97], [6.03, 0.65, 2.72], [13.41, 8.66, 6.5], [5.24, 10.15, 10.14], [6.73, 3.23, 7.92], [2.17, 6.05, 3.1], [8.41, 2.61, 4.5], [8.8, 4.95, 2.15], [1.51, 10.34, 9.07], [2.48, 1.72, 2.22], [3.95, 12.7, 0.77], [4.38, 3.64, 10.61], [5.65, 9.25, 0.22], [7.58, 13.12, 9.66], [5.19, 1.37, 13.3]]}}, "density": {"method": "The volume that VASP's r²SCAN+rVV10 gave after the learned potential's quench.", "known_error": "It was about 4% under the measured density in 32 chalcogenide glasses and films.", "g_per_cm3": 4.17}, "thermal_conductivity": {"method": "Calculated by the harmonic theory of Allen and Feldman, in r²SCAN+rVV10 without spin, by our plane-wave PAW DFT code. That relaxed the cell's atoms again at its volume, to 0.003 eV/Å, and found its force constants by perturbation theory, at 300 eV and Γ. They were interpolated to 4×4×4 wavevectors, with the long-ranged forces of the Born charges. A mode's diffusivity sums its couplings to the others by the heat flux, and we gave that sum's delta function a Gaussian's standard deviation of 0.38 meV, which is four spacings of the lower half of the modes. The modes have Bose–Einstein statistics, and the structure is frozen at every temperature. Anharmonicity, the long free paths of sound waves, any electrons' heat and a film's interfaces are left out.", "known_error": "It usually reads low, and it failed its check on changes. For about 35 chalcogenide glasses and films at room temperature, it gave a median of about 0.75 of the measured value, and 0.6 to 1.15 for eight in ten. Most bulk selenides read about 0.7, as did Ge₂Sb₂Te₅, the best-measured film, while one laboratory's films and two Te-rich glasses mostly read high. It followed the changes among bulk Ge–Ga–Se glasses, but among like tellurides it did worse than assuming none. Other temperatures are unchecked, and many such glasses soften or crystallise below 600 K.", "at_300_k_w_per_m_k": 0.133, "along_x_y_and_z_at_300_k_w_per_m_k": [0.132, 0.159, 0.109], "by_temperature_w_per_m_k": {"100 K": 0.12, "150 K": 0.127, "200 K": 0.131, "250 K": 0.132, "300 K": 0.133, "400 K": 0.134, "500 K": 0.135, "600 K": 0.135}}, "dielectric_response": {"method": "Perturbation theory in r²SCAN+rVV10 by our DFT code, on one shifted k-point, with the ions' part from the harmonic modes at Γ. One soft mode can dominate that part in a cell.", "known_error": "These weren't checked against measurements, and defect levels in a quenched cell's gap can inflate them. In 99 chalcogenide cells the electronic constant was a median 6% above that of a method in VASP, and the static one 9%.", "electronic_dielectric_constant": 6.66, "static_dielectric_constant": 9.45, "mean_born_charges_e": {"As": 1.8, "Ge": 2.42, "Se": -0.74}}, "run_times": ["r²SCAN+rVV10 relaxation, perturbation theory with a field and Allen–Feldman sums in our DFT code (100 atoms): 1,402 s on 16 vCPUs (AMD EPYC)."]}